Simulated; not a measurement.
{"formula": "AgBS2", "space_group": "C2/c", "property": "refractive index and optical absorption", "method": {"name": "r²SCAN+rVV10 by independent particles, moved to HSE06's gap, without excitons, local fields, phonons or spin–orbit coupling", "program": "dft", "known_error": "In our tests on 54 crystals with direct gaps over 1.2 eV, it missed the refractive index measured below the gap by 3% on average, while Abbe numbers were about a quarter too high, and absorption near the edge was often only half the measured."}, "notes": ["The onsets share the error of HSE06's gap. In our tests on 80 compounds of Cu or Ag, HSE06 missed the measured gap by 0.35 eV on average, and was usually too narrow.", "Coordinates of k are in the reciprocal axes of the conventional cell.", "The remaining notes are on the crystal's structure and ground state.", "r²SCAN+rVV10 puts Cu's and Ag's filled d levels too high, so such a compound's gap is typically 0.6 to 1.1 eV too narrow, and can close."], "caution": "Some of these results are doubtful; see the notes after them.", "values": {"refractive_index_at_long_wavelengths": 2.41, "electronic_permittivity": 5.8, "refractive_index_at_589_nm": 2.54, "refractive_index_at_589_nm_by_polarisation": {"along b": 2.43, "at 20° from c": 2.56, "at 10° from a": 2.62}, "birefringence_at_long_wavelengths": 0.176, "birefringence_at_589_nm": 0.194, "abbe_number": null, "onset_of_direct_absorption_at_1_per_μm_eV": 2.82, "onset_above_band_gap_eV": 0.42, "onset_of_direct_absorption_at_10_per_μm_eV": 3.45, "direct_absorption_at_589_nm_per_μm": 0, "efficiency_of_an_ideal_solar_cell_0.5_μm_thick_by_direct_absorption_percent": 5.5}, "structure": {"cell": {"a": 7.74, "b": 8.542, "c": 5.174, "beta": 120.53}, "sites": [["Ag", "4e", 0, 0.086, 0.25], ["B", "4e", 0, 0.4944, 0.25], ["S", "8f", 0.1495, 0.3806, 0.6196]], "relaxed_in": "r²SCAN+rVV10", "starting_structure": "a calculated one from the Alexandria database"}, "ground_state": {"method": "r²SCAN+rVV10", "program": "dft", "energy_above_hull_meV_per_atom": 58, "magnetic_order": "none"}, "notes_on_the_results": {"notes": ["Every transition is moved up by 0.76 eV, which makes the least direct gap 2.77 eV, as in HSE06. The band gap in HSE06 is 2.40 eV, and without phonons nothing is absorbed between the two.", "The transition across r²SCAN+rVV10's least direct gap, at a point near k = (0.51, 0, 0.28), is weak: its Kane energy 2|p|²/m is 0.45 eV, as a mean over polarisations. The first transition at that point whose mean Kane energy is 1 eV or more lies 2.48 eV higher.", "Some polarisation reaches 1 per μm at 2.77 eV, and at 3.17 eV all of them do, a spread of 0.40 eV. The first polarisation lies at 7° from c and the last along b, 90° apart.", "Up to 10 eV, the mean ε₂, smoothed, has peaks of 8.0 at 6.7 eV and 6.2 at 8.8 eV.", "The mean index rises by 0.1207 from 656 to 486 nm, for an Abbe number of 12.8, which doesn't count, since with phonons the crystal would absorb some of that light across its indirect gap.", "Sunlight (AM1.5G) offers 7.5 mA/cm² above the band gap of 2.40 eV, of which a film 500 nm thick on a mirror, with no reflection at its front, absorbs 2.9 by direct transitions. With only the radiative loss of a perfect absorber with that gap, a film's efficiency would be 5.5%. With so indirect a gap a real film also absorbs with a phonon's help, as silicon does, and could be far more efficient.", "The remaining notes are on the crystal's structure and ground state.", "The crystal's relaxation moved far from the starting structure.", "The crystal's strongest bonds, judged by their lengths, formed layers before its relaxation, and now form a three-dimensional network.", "The crystal lies 58 meV per atom above another structure of this formula, one from our own calculations in space group Ima2."]}, "run_times": {"this_property": ["HSE06 single point with band energies (8 atoms, 75 k-points, bands at 6 k-points): 17 s on 16 vCPUs (AMD EPYC).", "r²SCAN+rVV10 single point with independent-particle optics, 2 runs (8 atoms, 120 k-points): 13 s (1 k-point for the optics, 14 empty bands) and 1.9 min (30 empty bands) on 4 vCPUs (AMD EPYC).", "Together these used 13 vCPU-minutes."]}}